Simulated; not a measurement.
{"formula": "Al2GeSe", "space_group": "I-42d", "property": "point defect", "of": {"defect": "F on Se's site"}, "method": {"name": "DD-RSH-CAM supercell at one k-point, with the atoms held where r²SCAN left them after a search in PBEsol, and corrected for its size", "program": "VASP 6.6.1, with our DFT code for the band gap and the permittivities, and pydefect 0.10.1 for the correction", "known_error": "Seventeen donors' levels were 0.19 eV from measured ones on average, but the six deeper than 0.1 eV were 0.4 off and the worst 1.7."}, "notes": ["Charges from +1 to −1 were calculated, in a supercell of 48 atoms whose images lie 10.7 Å apart. There, at one mean-value k-point, away from Γ, VASP relaxed twelve defect structures with PBEsol, and then, with r²SCAN, the best at each charge that the defect held. A relaxation stops, often at its first step in the second functional, once it is predicted to gain under 4 meV more in the first or 8 meV in the second, and that gain is counted. One that runs out of steps may have up to 50 meV left. The size correction (after Kumagai and Oba) uses a static permittivity of 12.1 to 12.4 by axis.", "Only the nearest neighbours are listed, so longer bonds may be left out.", "The remaining notes are on the crystal's structure and ground state.", "The gap in r²SCAN is typically 20 to 30% too narrow, by our tests."], "values": {"host_band_gap_eV": 1.89, "stable_charges": [1, -1], "transition_levels": [{"charges": "+1/-1", "above_valence_band_eV": 1.18, "below_conduction_band_eV": 0.71}]}, "structure": {"cell": {"a": 5.723, "c": 11.576}, "sites": [["Al", "8d", 0.2317, 0.25, 0.125], ["Ge", "4a", 0, 0, 0], ["Se", "4b", 0, 0, 0.5]], "relaxed_in": "r²SCAN", "starting_structure": "a calculated one from the Alexandria database"}, "ground_state": {"method": "r²SCAN", "program": "our DFT code", "energy_above_hull_meV_per_atom": 13, "magnetic_order": "none"}, "notes_on_the_results": {"notes": ["VASP then ran DD-RSH-CAM on three of the defect's structures and on the perfect cell, with the atoms held. Those are the states that were stable in r²SCAN or might become so, and the hybrid hasn't tested any other charge. The valence-band top is the perfect cell's highest level, moved by r²SCAN's step from its k-point to the true top, and the gap of 1.9 eV is DD-RSH-CAM's by our DFT code. DD-RSH-CAM's share of exact exchange falls from 100% at short range to 11% at long range, which is the inverse of the crystal's electronic permittivity, and is half way between at 0.4 Å.", "As the Fermi level rises through the gap, the defect's charge goes from +1 to −1. (+1/−1) lies 1.18 eV above the valence-band top and 0.71 eV below the conduction-band bottom. It takes more than one electron at once (negative U), and there the charge 0 lies 0.25 eV higher.", "Counting from the valence-band top, the study from r²SCAN's energies, in HSE06's gap of 1.8 eV, has (+1/−1) at 1.05 eV. That puts (+1/−1) 0.76 eV below HSE06's conduction-band bottom.", "At a charge of +1, it has 2 Al at 1.90 Å, where Se had 4 Al at 2.55 Å (of which 2 Al are now 3.69 to 3.79 Å away), and lies 1.0 Å off the site. At a charge of −1, it has 2 Al at 1.88 Å, where Se had 4 Al at 2.55 Å (of which 2 Al are now 3.23 to 3.27 Å away), and lies 1.4 Å off the site."]}, "run_times": {"this_property": ["Our DFT code, r²SCAN DFPT permittivity and Born charges with their ground state (8 atoms, 75 k-points, further k-points of its own for the field's response): 28 s on 4 vCPUs (AMD EPYC).", "Our DFT code, RPA@r²SCAN dielectric matrix at one q-point with its ground state (8 atoms, 4 k-points, 791 empty bands, 150 eV screening cutoff): 18 s on 16 vCPUs (AMD EPYC).", "Our DFT code, DD-RSH-CAM single point (8 atoms, 75 k-points): 38 s on 16 vCPUs (AMD EPYC).", "Our DFT code, DD-RSH-CAM's screened stand-in single point with band energies (8 atoms, 75 k-points, bands at 6 k-points): 89 s on 16 vCPUs (AMD EPYC).", "Our DFT code, r²SCAN single point (8 atoms, 75 k-points): 6 s on 4 vCPUs (AMD EPYC).", "Our DFT code, HSE06 single point with band energies (8 atoms, 75 k-points, bands at 6 k-points): 67 s on 16 vCPUs (AMD EPYC).", "Our DFT code, r²SCAN single point with band energies (8 atoms, 5×5×5 k-mesh, bands at 4 k-points): 7 s on 4 vCPUs (AMD EPYC).", "Our DFT code, r²SCAN DFPT Γ-point phonons, permittivity and Born charges with their ground state (8 atoms, 75 k-points, further k-points of its own for the field's response): 32 s on 16 vCPUs (AMD EPYC).", "pydefect, finite-size charge corrections, 13 runs: 2 to 3 s each on 4 vCPUs, summing to 27 s.", "Its runs, timed or not, include those on the perfect crystal, and the semilocal search for the defect's structures."]}}